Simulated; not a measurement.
{"formula": "AgCO3", "space_group": "C2/c", "property": "lattice thermal conductivity", "of": {"temperature_K": 600}, "method": {"name": "the phonons' Boltzmann equation with three-phonon, four-phonon and isotope scattering but none by spins, and wave-like tunnelling between branches, on forces from r²SCAN", "program": "The DFT code, phono3py 4.13 and FourPhonon 1.3, with our own scripts for the force constants", "known_error": "In our tests near 300 K, some in PBEsol, crystals that were too anharmonic for this method or had imaginary modes came out at 0.3 to 4 times the measured value."}, "notes": ["The crystal is taken as perfectly ordered, and any mixing of its elements on one kind of site, as in a solid solution, would usually lower the conductivity, and greatly if their masses differ widely.", "The forces are those of the antiferromagnetic state that was calculated, at 0 K. Heat that the spins carry is left out, and so is their scattering of phonons. That scattering would lower the lattice's part, above all where the spins are disordered. In our test at 300 K, MnF₂, MnO and MnTe, and NiO and Fe₂O₃ with a U, came out at 0.7 to 1.4 times their measured conductivities, but Cr₂O₃ at 3.4 times.", "An element's sites are numbered in the order in which the structure lists them.", "Wavevectors q are in the reciprocal axes of the conventional cell.", "The remaining notes are on the crystal's structure and ground state.", "r²SCAN can choose the wrong magnetic order, or give one to a crystal that really has none."], "caution": "Some of these results are doubtful; see the notes after them.", "structure": {"cell": {"a": 8.987, "b": 4.772, "c": 6.588, "beta": 124.26}, "sites": [["Ag", "4c", 0.25, 0.25, 0], ["C", "4e", 0, 0.2414, 0.25], ["O", "4e", 0, 0.5147, 0.25], ["O", "8f", 0.133, 0.1161, 0.2703]], "relaxed_in": "r²SCAN", "starting_structure": "a calculated one from the Materials Project"}, "values": {"conductivity_W_per_m_K": null}, "ground_state": {"method": "r²SCAN", "program": "dft", "energy_above_hull_meV_per_atom": 7, "magnetic_order": "antiferromagnetic", "kind_of_order_is_decided_in_this_method": false}, "notes_on_the_results": {"notes": ["The conductivity isn't settled, since the calculation gives its phonons a mean width of 9.4% of their frequencies, which is too wide for the method, whose limit is 8%. That width may be the method's error, since the crystal has stiff bonds, with phonons up to 1444 cm⁻¹, and where such bonds swing, as in a molecular ion, this method can overstate four-phonon scattering. Without four-phonon scattering, whose calculated rates are unsure once they are so high, the mean width would be 4.2%. The fitted force constants give no imaginary phonon.", "The solution itself came to 1.81 W/(m K), as a mean over directions. That and the figures below may be far off, and count as no values. In our tests, crystals that were too anharmonic mostly came out at 0.4 to 0.9 times their measured conductivities, but CuI at 4 times. The force constants were fitted to the forces in 68 randomly displaced supercells, with Born charges found by perturbation theory with PBEsol+U, on the crystal as relaxed in that, with a U of 5 eV on Ag.", "By direction, the solution came to 1.59 W/(m K) along a, 2.34 along b and 0.68 along c, and its principal values are 0.64, 2.34 and 2.44. The lowest lies 9° from c.", "The heat capacity is 2.99 MJ/(m³ K). In displacements as large as classical thermal motion's, the cubic forces are 21% of the harmonic ones. The strongest bonds set that figure, which says little of a loosely held atom. Over all the modes, most of which carry little heat, the phonons' widths are on average 9.4% of their frequencies, and would be 4.2% without four-phonon scattering. Four-phonon collisions make 33% of the scattering of those that carry the heat.", "Half of the heat is carried by phonons below 53 cm⁻¹, and nine tenths below 166, in a spectrum that reaches 1444 and whose widest gap runs from 379 to 667. Half is carried by free paths of over 6.3 nm, in modes that hold 1.2% of the heat capacity. Half is carried by phonons that are faster than 2.6 km/s, and half by those that live longer than 2.1 ps. These medians follow whichever modes still carry the heat, so more scattering can raise them. Those figures are of the mean over directions. In the worst one, half of the heat is carried by modes that hold 0.50% of the heat capacity, and the carriers' velocities have a median component that way of 1.3 km/s, and their lifetimes a median of 3.0 ps. In the best, those are 0.51%, 2.7 km/s and 2.6 ps.", "By frequency, in steps of 50 cm⁻¹ from zero, the shares of the heat are 45, 34, 10, 2, 2, 2 and 3%, with 3% above 350. By branch, counted from the lowest at each wavevector, the first 6 carry 18, 32, 25, 4, 3 and 3%, and the other 24 together 15%.", "These are the 8 modes with the largest shares of the heat on this mesh of 990 wavevectors, each with its number of equivalent wavevectors, its frequency, speed and lifetime, and their joint share: branch 3 at q = (0, 0, 1/9), ×2, 29 cm⁻¹, 4.8 km/s, 14 ps, 3.1%; branch 2 at q = (1/5, 0, −1/9), ×2, 17 cm⁻¹, 3.1 km/s, 26 ps, 2.8%; branch 3 at q = (0, 1/11, 0), ×2, 40 cm⁻¹, 6.1 km/s, 7.2 ps, 2.4%; branch 3 at q = (1/5, 1/11, −1/9), ×4, 50 cm⁻¹, 5.7 km/s, 4.1 ps, 2.3%; branch 2 at q = (1/5, 1/11, 0), ×4, 30 cm⁻¹, 2.9 km/s, 16 ps, 2.2%; branch 2 at q = (0, 1/11, 1/9), ×4, 24 cm⁻¹, 2.7 km/s, 17 ps, 2.1%; branch 3 at q = (0, 1/11, 1/9), ×4, 50 cm⁻¹, 5.9 km/s, 3.4 ps, 1.9%; branch 3 at q = (1/5, 0, −1/9), ×2, 31 cm⁻¹, 4.1 km/s, 6.8 ps, 1.3%. The modes nearest Γ also stand for the longer waves that the mesh misses, so their shares, and those of the lowest frequencies, depend on the mesh. The four-phonon rates are sampled at random, so the lifetime and share of a mode that is scattered mostly that way can be far off.", "It would be 48% higher without four-phonon scattering, the same with one isotope of each element, and the same by relaxation times, which treat every collision as resisting the flow. Tunnelling between modes gives 27% of it, or 0.49 W/(m K), which is left out of the shares of the heat above. Our own correction for the longest sound waves, which phono3py's mesh samples poorly, gives 9% of the conductivity. In grains of 100 nm, whose walls scatter every phonon, it is 1.63 W/(m K), or 90% as much. That includes 0.49 W/(m K) of tunnelling, which was calculated again with the walls' scattering added to the modes' widths. Of the heat in those grains, tunnelling aside, half is carried below 62 cm⁻¹ and nine tenths below 203, and the lowest three branches carry 72%. With tunnelling, the conductivity within such a grain is 1.41 W/(m K) along a, 2.17 along b and 0.62 along c. Tunnelling isn't calculated again for the mean values without four-phonon scattering and with one isotope of each element, but is held at 0.49 W/(m K).", "By the fitted force constants, the lowest optical mode at Γ is 96 cm⁻¹, moving the atoms mostly along c, with 90% of its kinetic energy on Ag; and the lowest mode of the waves that double the cell, at the zone-boundary point q = (1, 0, 0), is 51 cm⁻¹, moving the atoms mostly along b, with 67% of its kinetic energy on Ag and 26% on O (18% on O2). A mode can be low because its atoms are heavy, so these shares needn't show which atom is held most loosely.", "At 600 K its phonons are strongly damped. Heat then also shifts their frequencies, which is left out, and can change the value by a third or more. The widths and the four-phonon share may be too high, and the conductivity too low, since the crystal has stiff bonds, with phonons up to 1444 cm⁻¹, and where such bonds swing, as in a molecular ion, this method can overstate four-phonon scattering.", "A separate calculation of its harmonic spectrum, by frozen waves, found no imaginary mode at its own wavevectors.", "The remaining notes are on the crystal's structure and ground state.", "The crystal's relaxation began in space group R-3c with 10 atoms in the primitive cell, and didn't keep that symmetry.", "The magnetic order is undecided, since the states that were compared may fill their orbitals differently.", "Without a U, the gap in r²SCAN of a compound with moments on an open d shell can be several times too narrow."]}, "run_times": {"this_property": ["Drawing of randomly displaced supercells: 2 s on 4 vCPUs (AMD EPYC).", "r²SCAN single point, 74 runs (spin-polarised): from 13 s (60 atoms, 8 k-points) to 77 s (100 atoms, 18 k-points) on 16 vCPUs (AMD EPYC), summing to 36 min.", "PBEsol+U single point, 4 runs (20 atoms, spin-polarised): from 6 s (24 k-points, light settings) to 14 s (40 k-points) on 4 vCPUs (AMD EPYC), summing to 36 s.", "PBEsol+U single point (20 atoms, 192 k-points, spin-polarised): 12 s on 16 vCPUs (AMD EPYC).", "PBEsol+U search for the lowest filling of the orbitals, 2 runs (20 atoms, 12 k-points, spin-polarised, light settings): 12 to 17 s each on 4 vCPUs (AMD EPYC).", "PBEsol+U relaxation, 2 runs (20 atoms, spin-polarised): 15 s (150 k-points, 2 steps) and 22 s (80 k-points, 10 steps) on 16 vCPUs (AMD EPYC).", "PBEsol+U single point with band energies, 2 runs (20 atoms, 150 k-points, spin-polarised): 19 s (bands at 58 k-points) and 22 s (bands at 166 k-points) on 16 vCPUs (AMD EPYC).", "PBEsol+U DFPT permittivity and Born charges with their ground state (20 atoms, 150 k-points, further k-points of its own for the field's response, spin-polarised): 80 s on 16 vCPUs (AMD EPYC).", "phono3py and FourPhonon, phonon Boltzmann transport with three-phonon scattering and randomly sampled four-phonon processes, after a fit of force constants to given forces (10 atoms, 990 three-phonon q-points): 5.2 min on 16 vCPUs (AMD EPYC).", "Together these used 12 vCPU-hours."]}}